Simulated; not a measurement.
{"formula": "AlPS4", "space_group": "P-42c", "property": "band gap under pressure", "method": {"name": "r²SCAN+rVV10, from cells of slightly less and more volume with the shape and atoms relaxed, at 0 K", "program": "dft", "known_error": "In our tests of r²SCAN on nine mostly stiff crystals without moments, the gap's dE/d ln V was on average 1.0 eV from the measured one and its dE/dP 7 meV per GPa, though a soft crystal's error per GPa can be many times that."}, "notes": ["Its molecules, chains or layers are only weakly bound to one another, so the modulus, and any slope per GPa, is rough.", "The remaining notes are on the crystal's structure and ground state.", "The gap in r²SCAN+rVV10 is typically 20 to 30% too narrow, by our tests."], "values": {"gap_slope_with_pressure_meV_per_GPa": -206, "gap_slope_with_log_volume_eV": 3.28, "least_direct_gap_slope_with_log_volume_eV": 1.88, "hydrostatic_bulk_modulus_GPa": 15.9}, "structure": {"cell": {"a": 5.678, "c": 8.968}, "sites": [["Al", "2a", 0, 0, 0.25], ["P", "2b", 0.5, 0, 0.25], ["S", "8n", 0.2042, 0.2764, 0.6235]], "relaxed_in": "r²SCAN+rVV10", "starting_structure": "a calculated one from the Materials Project"}, "ground_state": {"method": "r²SCAN+rVV10", "program": "dft", "energy_above_hull_meV_per_atom": 0, "band_gap_eV": 2.94, "magnetic_order": "none"}, "notes_on_the_results": {"notes": ["With 2% less and more volume (steps of 0.02 in ln V), and the shape and atoms relaxed, the pressure changes by +0.34 and −0.30 GPa, which is a bulk modulus of 15.9 GPa. Each 1% of volume changes a by 0.08% and c by 0.83%.", "The r²SCAN+rVV10 gap changes by −66 meV when squeezed and by +66 meV when stretched, so dE/d ln V is 3.28 eV and dE/dP is −205.9 meV per GPa.", "The least direct gap changes by −40 meV when squeezed and by +35 meV when stretched, so its dE/d ln V is 1.88 eV and its dE/dP is −117.9 meV per GPa."]}, "run_times": {"this_property": ["r²SCAN+rVV10 relaxation in a fixed cell, 5 runs (12 atoms, 150 k-points): from 12 s (1 step) to 56 s (3 steps) on 16 vCPUs, summing to 1.9 min.", "r²SCAN+rVV10 single point with band energies, 3 runs (12 atoms, 36 k-points, bands at 16 k-points): 10 to 12 s each on 4 vCPUs (AMD EPYC), summing to 32 s.", "Together these used 33 vCPU-minutes."]}}